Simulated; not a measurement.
{"formula": "Ga4GeSb2Te", "space_group": "I-42m", "property": "point defect", "of": {"defect": "Gd on Ga's site"}, "method": {"name": "HSE06 supercell at one k-point, with the atoms held where r²SCAN+rVV10 left them after a search in PBEsol, and corrected for its size, with the 4f electrons of Gd held in the core, as many as Gd³⁺ has", "program": "VASP 6.6.1, with our DFT code for the band gap and the permittivities, and pydefect 0.10.1 for the correction", "known_error": "This sort of defect wasn't checked systematically, but donors' levels deeper than 0.1 eV were 0.3 eV from measured ones on average, and anion vacancies' 0.5 eV; any level at which the 4f shell of Gd gains or loses an electron is missing, and so is any charge that needs one."}, "notes": ["Charges from +2 to −2 were calculated, in a supercell of 48 atoms whose images lie 11.3 Å apart. There, at one mean-value k-point, away from Γ, VASP relaxed 19 defect structures with PBEsol, and then, with r²SCAN+rVV10, the best at each charge that the defect held. A relaxation stops, often at its first step in the second functional, once it is predicted to gain under 4 meV more in the first or 8 meV in the second, and that gain is counted. One that runs out of steps may have up to 50 meV left. The size correction (after Kumagai and Oba) uses a static permittivity of 16.1 to 16.5 by axis.", "The 4f electrons of Gd are held in the core, so any band edge, level or trapping that they would bring is left out.", "The remaining notes are on the crystal's structure and ground state.", "The ground state's two gaps alone don't show whether spin–orbit coupling has inverted the bands.", "Without spin–orbit coupling, a narrow gap in r²SCAN+rVV10 of a compound of Sb, Te, Hg or Tl can be too wide as well as too narrow.", "With spin–orbit coupling a gap in r²SCAN+rVV10 is usually too narrow, unless the bands are inverted, so it needn't be nearer the real one than the gap without."], "caution": "Some of these results are doubtful; see the notes after them.", "structure": {"cell": {"a": 6.022, "c": 12.047}, "sites": [["Ga", "8i", 0.228, 0.228, 0.1223], ["Ge", "2a", 0, 0, 0], ["Sb", "4d", 0, 0.5, 0.25], ["Te", "2b", 0, 0, 0.5]], "relaxed_in": "r²SCAN+rVV10", "starting_structure": "a calculated one, made by putting other elements into a structure from the Materials Project or the Crystallography Open Database and relaxing it with the learned potential PET-OMat"}, "values": {"host_band_gap_eV": 0.91, "stable_charges": [0], "transition_levels": []}, "ground_state": {"method": "r²SCAN+rVV10", "program": "our DFT code", "energy_above_hull_meV_per_atom": 5, "magnetic_order": "none"}, "notes_on_the_results": {"notes": ["VASP then ran HSE06 on three of the defect's structures and on the perfect cell, with the atoms held. Those are the states that were stable in r²SCAN or might become so, and the hybrid hasn't tested any other charge. The valence-band top is the perfect cell's highest level, moved by r²SCAN's step from its k-point to the true top, and the gap of 0.9 eV is HSE06's by our DFT code. These values leave out spin–orbit coupling, which narrows the ground state's gap by 0.19 eV.", "The defect is neutral at every Fermi level, with no level found in the gap. No positive state was found to be stable in the gap (though the crossing (+1/0) lies only 0.23 eV inside the valence band). No negative state was found to be stable in the gap (though the crossing (0/−1) lies only 0.35 eV inside the conduction band).", "Counting from the valence-band top, the study from r²SCAN+rVV10's energies, in the same gap, has no level in the gap.", "At a charge of 0, it has 1 Ge at 2.79 Å, 3 Ga at 2.88 to 3.08 Å, 4 Sb at 2.95 to 3.24 Å and 1 Te at 3.24 Å, where Ga had 1 Ge at 2.44 Å, 2 Sb at 2.63 Å and 1 Te at 2.75 Å (of which 1 Te is now 4.72 Å away), and lies 2.1 Å off the site.", "At a charge of 0 it has moved so far that it is really an interstitial beside a vacancy. An electron that might trap itself beside it wasn't sought. Only the nearest neighbours are listed, so longer bonds may be left out."]}, "run_times": {"this_property": ["Our DFT code, r²SCAN single point, 2 runs (8 atoms): 8 s (75 k-points) and 9 s (200 k-points) on 4 vCPUs (Intel Xeon).", "Our DFT code, r²SCAN single point with band energies, 3 runs (8 atoms, 5×5×5 k-mesh): from 9 s (bands at 4 k-points) to 20 s (bands at 70 k-points) on 4 vCPUs (Intel Xeon), summing to 39 s.", "Our DFT code, HSE06 single point with band energies (8 atoms, 75 k-points, bands at 1 k-point): 53 s on 16 vCPUs (AMD EPYC).", "Our DFT code, r²SCAN DFPT Γ-point phonons, permittivity and Born charges with their ground state (8 atoms, 200 k-points, further k-points of its own for the field's response): 2.4 min on 16 vCPUs (Intel Xeon).", "pydefect, finite-size charge corrections, 22 runs: 2 to 3 s each on 4 vCPUs (AMD EPYC), summing to 49 s.", "Its runs, timed or not, include those on the perfect crystal, and the semilocal search for the defect's structures."]}}